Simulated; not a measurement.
{"formula": "Sr4Mn3O10", "space_group": "Cmce", "property": "refractive index and optical absorption", "method": {"name": "r²SCAN+U by independent particles, moved to HSE06's gap, without excitons, local fields, phonons or spin–orbit coupling", "program": "dft", "known_error": "We have no test on magnets, and in our tests on 54 other crystals with direct gaps over 1.2 eV, it missed the refractive index measured below the gap by 3% on average."}, "notes": ["In a magnet one shift for all transitions is crude, and those within an ion's own shell, which colour many such crystals, are missing.", "The onsets share the error of HSE06's gap. In our tests on 44 magnetic insulators of 3d metals, HSE06 missed the measured gap, mostly an edge of absorption, by 0.7 eV on average, and was usually too wide.", "Coordinates of k are in the reciprocal axes of the conventional cell.", "The remaining notes are on the crystal's structure and ground state.", "In our tests on oxides, the gap in r²SCAN with a U missed measured ones by 0.5 eV on average, and was about as often too wide as too narrow.", "r²SCAN+U can choose the wrong magnetic order, or give one to a crystal that really has none."], "caution": "The crystal's structure or ground state is in some doubt; see the notes after the results.", "structure": {"cell": {"a": 5.477, "b": 12.416, "c": 12.588}, "sites": [["Sr", "8f", 0, 0.0319, 0.358], ["Sr", "8f", 0, 0.2389, 0.1144], ["Mn", "4a", 0, 0, 0], ["Mn", "8f", 0, 0.1297, 0.8477], ["O", "8e", 0.25, 0.3825, 0.25], ["O", "8f", 0, 0.0364, 0.1461], ["O", "8f", 0, 0.2258, 0.3457], ["O", "16g", 0.2285, 0.1087, 0.9634]], "relaxed_in": "r²SCAN+U (U = 1.7 eV on Mn)", "starting_structure": "a measured one from the Crystallography Open Database"}, "values": {"refractive_index_at_long_wavelengths": 2.15, "electronic_permittivity": 4.61, "refractive_index_at_589_nm": 2.23, "refractive_index_at_589_nm_by_polarisation": {"along a": 2.18, "along b": 2.26, "along c": 2.26}, "birefringence_at_long_wavelengths": 0.078, "birefringence_at_589_nm": 0.083, "abbe_number": 18, "onset_of_direct_absorption_at_1_per_μm_eV": 3.79, "onset_above_band_gap_eV": 0.0, "onset_of_direct_absorption_at_10_per_μm_eV": 3.86, "direct_absorption_at_589_nm_per_μm": 0, "efficiency_of_an_ideal_solar_cell_0.5_μm_thick_by_direct_absorption_percent": 0.3}, "ground_state": {"method": "r²SCAN+U", "program": "dft", "energy_above_hull_meV_per_atom": 4, "magnetic_order": "antiferromagnetic"}, "notes_on_the_results": {"notes": ["Every transition is moved up by 1.19 eV, which makes the least direct gap 3.79 eV, as in HSE06. That is also its band gap.", "The transition across r²SCAN+U's least direct gap, at a point near k = (0.14, 0.42, 0.39), is weak: its Kane energy 2|p|²/m is 0.06 eV, as a mean over polarisations (0.14 along a, 0.00 along b and 0.05 along c). The first transition at that point whose mean Kane energy is 1 eV or more lies 1.98 eV higher. But absorption is strong just above that gap, so the transition across the least direct gap doesn't describe the edge.", "Some polarisation reaches 1 per μm at 3.79 eV, and at 3.93 eV all of them do, a spread of 0.14 eV. By axis, it is first reached at 3.79 eV along a, 3.93 eV along b and 3.79 eV along c.", "Up to 11 eV, the mean ε₂, smoothed, has peaks of 6.2 at 5.8 eV and 5.5 at 6.8 eV.", "The remaining notes are on the crystal's structure and ground state.", "In rougher runs, whose k-points may differ, another magnetic order has nearly the lowest one's energy, and a gap in r²SCAN+U that is about 0.5 eV narrower."]}, "run_times": {"this_property": ["HSE06 single point with band energies (34 atoms, 24 k-points, bands at 1 k-point, spin-polarised): 1.9 min on 16 vCPUs (AMD EPYC).", "r²SCAN+U single point with independent-particle optics, 2 runs (34 atoms, 120 k-points, spin-polarised): 1.7 min (1 k-point for the optics, 122 empty bands) and 44 min (165 empty bands) on 16 vCPUs (AMD EPYC).", "Together these used 13 vCPU-hours."]}}